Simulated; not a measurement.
{"material": "amorphous SiO₂/largely crystalline HfO₂ with an oxide layer of 50% Ga and 50% In", "family": "dipole layers between amorphous silica and largely crystalline hafnia", "design": {"dopant": "Ga", "codopant": "In", "share": 50}, "added_cations_1e14_per_cm2": {"Ga": 3.63, "In": 3.63}, "method": "Learned potentials made this structure. NEP89 quenched the two films, and PET-MAD relaxed them, and then, with every mass set to 25 u, melted the middle of the stack at 5000 K, held it at 3200 K for 4.5 ps, cooled it to 1400 K in 9 ps and then to 100 K, and relaxed it. r²SCAN in our DFT code at 500 eV (PAW, Γ point, dipole correction) then relaxed it for up to 12 steps, towards 0.12 eV/Å. Atoms tagged 0 stayed where the potentials put them, and those tagged 2 moved as one body. The undoped stacks' and crystalline oxides' values were calculated beforehand in our DFT code, with the same PAW files. A threshold shift is the vacuum step of a blank, which is the same stack with a layer of HfO₂, less this stack's.", "check_against_measurements": {"summary": "This method missed its check against measured shifts twice. At first, against the stack with no layer, only three of La, Al, Y, Mg and Sc had the right sign, where four were asked. The blank was brought in after that, and Ti, Ta, Sr and three lanthanides were tried, the last with Y standing in for them in the melt. Differences between layers were then 0.32 V off (root mean square), where 0.25 was allowed and predicting no change gives 0.44. Against the blank, ten of the 11 shifts were too negative, and two of the three measured as positive weren't reproduced. The most negative shift was about twice the largest reported for it, and for the four new elements with negative measured shifts, differences were no better than predicting none. So the check supports a large change's direction, and not its size. Most measured doses are unknown, and two values are inferred from abstracts. The other elements, and the gap, thickness and energy, are unchecked.", "properties": {"threshold shift": {"bar": "missed, with differences between layers 0.32 V off, where 0.25 was allowed and predicting no change gives 0.44, and two of three measured positive shifts not reproduced", "least_change_taken_as_resolved": "0.75 V"}}}, "limits": "There is no silicon channel, gate metal or fixed charge, and the layer was put at the interface by hand. The potentials have no explicit long-range electrostatics. PET-MAD's energies favour large dipoles more than r²SCAN's do, so it probably exaggerates differences between layers. The slab's free faces can set its gap. The melt's height is fixed by an assumed volume for each oxide, which the added thickness mostly repeats.", "zero_of_the_shifts": "The blank only adds HfO₂ to HfO₂, which should shift nothing, yet its vacuum step lies 0.26 ± 0.05 V from that of the stack with no layer, for an unknown cause. So the zero of these shifts is unsure by about that much, and those from the blank were mostly more negative than the measured ones. This layer's mean shift is negative from the blank and positive from the stack with no layer, so the calculation doesn't show which way it moves a threshold.", "cells": 128, "threshold_shift_V": {"mean": -0.091, "standard_error": 0.069}, "added_thickness_angstrom": {"mean": 2.181, "standard_error": 0.024}, "slab_gap_r2SCAN_plus_HSE06_opening_eV": {"mean": 4.14, "standard_error": 0.042}, "energy_per_cation_from_crystalline_oxide_eV": {"mean": 0.362, "standard_error": 0.03}, "single_cells_shifts_V": [-0.67, -1.6, 0.0, -1.13, -0.87, 1.33, 0.83, -0.62, -0.21, -0.9, 0.15, 0.36, -0.74, -0.46, 0.86, 0.84, 0.08, -1.33, 0.5, 0.66, 0.26, -0.37, 0.57, 0.15, -0.11, 0.59, 0.34, -0.01, -0.22, 0.52, 1.3, -0.47, -1.26, -0.12, 1.15, -2.93, -0.74, 0.37, 0.62, -0.73, -0.29, 1.11, -0.89, 0.46, -0.38, -0.04, 0.2, 0.59, 0.07, -0.19, 0.05, 0.23, 0.38, -0.74, -0.1, 0.24, 0.41, -0.92, 0.78, -0.68, 0.24, 0.35, 0.57, -0.48, 0.04, -0.38, 0.54, 0.6, -0.39, -0.03, 1.12, 0.49, 0.39, -0.49, 0.58, -0.42, -0.28, -0.5, -0.73, 0.46, -0.03, -1.16, 0.34, 0.49, -0.53, -3.09, -1.92, 0.58, -0.55, -0.67, 0.25, -0.27, -0.81, 0.37, 0.32, 0.03, 0.47, -0.35, -0.98, -1.03, -0.74, -0.83, -0.55, -0.93, 0.65, 0.36, 0.06, 0.79, -0.67, -1.22, 1.73, 0.55, 2.08, -0.04, 0.84, -0.56, -0.19, -0.21, -0.36, 0.58, -1.06, -0.34, -0.42, 0.21, -1.27, 0.02, -0.01, 0.4], "report": "Means over 128 cells, each ± its standard error. Learned potentials melted, quenched and relaxed them, and r²SCAN relaxed their middles further.\nThreshold shift from the blank: −0.09 ± 0.07 V. Single cells scatter by 0.78 V, with quartiles of −0.56, −0.02 and +0.46 V.\nThat is a dipole of −0.03 ± 0.03 D for each added cation, counted positive where the hafnia's side is positive.\nFrom the stack with no layer, the shift would be +0.17 ± 0.08 V. The check against measurements didn't settle which zero is better. The two zeros give opposite signs here.\nFormal ionic charges on the same atoms, with no electronic screening, would give −0.73 ± 0.28 V from the blank.\nIn 4 of the cells, HSE06 at fixed atoms moves the shift by −0.05 ± 0.01 V. That isn't included.\nNo measured shift was compared for Ga.\nNo measured shift was compared for In.\nGa: effective coordination number 4.1, with Ga–O bonds of 1.87 Å. Of its oxygens, 36% also bind Si and 58% Hf. Its depths have a standard deviation of 1.9 Å.\nIn: effective coordination number 4.6, with In–O bonds of 2.12 Å. Of its oxygens, 38% also bind Si and 61% Hf. Its depths have a standard deviation of 1.9 Å.\nAgainst the stack with no layer, Si–O–Si bridges change by −2.2 ± 0.2 a cell, and oxygens on just one Si by +4.5 ± 0.4. Against the blank, whose HfO₂ itself opens about two bridges, they change by −0.1 ± 0.2 and +0.4 ± 0.4.\nThickness added to the stack with no layer: +2.18 ± 0.02 Å. The melt was held 2.26 Å taller, by an assumed 31.2 Å³ for each added cation with its oxygen, so this thickness mostly repeats an input.\nGap of the whole slab: 4.14 ± 0.04 eV, against 5.09 in the blank. It is r²SCAN's mean of 3.08 eV, plus the 1.06 eV that HSE06 adds in 4 of the cells.\nIn r²SCAN the highest filled state lies 95% on O, with 27% in the two unmelted outer layers. In r²SCAN the lowest empty state lies 54% on O, 29% on In, 7% on Hf, 6% on Ga, with 5% in the two unmelted outer layers. A state's shares are as our DFT code divides it among the atoms, and another division would give other shares.\nEnergy to take in a cation from Ga₂O₃ (space group 12, relaxed in r²SCAN in VASP) and In₂O₃ (space group 206, relaxed in r²SCAN in VASP): +0.36 ± 0.03 eV. It includes what the fast quench leaves in the glass.\nr²SCAN's root mean square force on the melted atoms was 0.17 eV/Å before it relaxed them. The largest force left in a cell has a median of 0.10 eV/Å, and is at most 1.46.", "run_times": ["melt and quench of 2 cells with the learned potential PET-MAD, 64 runs (164 atoms): 2,065 to 4,685 s each on 4 vCPUs (AMD EPYC, Intel Xeon).", "r²SCAN relaxation in our DFT code, 128 runs (164 atoms): 97 to 764 s each on 16 vCPUs (AMD EPYC, Intel Xeon).", "HSE06 single point in our DFT code, 4 runs (164 atoms): 404 to 773 s each on 16 vCPUs (AMD EPYC, Intel Xeon)."]}